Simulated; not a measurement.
{"formula": "C12H12CuN10O6", "space_group": "P-1", "property": "effective masses", "method": {"name": "r²SCAN+rVV10 without spin–orbit coupling or phonons, as the bare bands' conductivity masses, averaged over each edge's carriers at 300 K", "program": "The DFT code and BoltzTraP2 26.3.1"}, "notes": ["A carrier's mass is the harmonic mean over directions.", "The distance to the next band is the least at one k-point, among the states within 0.1 eV of the edge.", "A density-of-states mass is that of one band with both spins which would hold as many carriers.", "The moments are held in their order, which a real crystal may have lost at 300 K. Another order, even of nearly the same energy, can halve or double a heavy mass.", "Values are capped at 50 mₑ. A heavier mass is only rough, and the interpolation's noise can make it far too light.", "Coordinates of k are in the reciprocal axes of the conventional cell.", "The remaining notes are on the crystal's structure and ground state.", "Without a U, the gap in r²SCAN+rVV10 of a compound with moments on an open d shell can be several times too narrow.", "r²SCAN+rVV10 can choose the wrong magnetic order, or give one to a crystal that really has none."], "caution": "Some of these results are doubtful; see the notes after them.", "structure": {"cell": {"a": 7.113, "b": 7.863, "c": 7.891, "alpha": 85.44, "beta": 68.88, "gamma": 76.95}, "sites": [["Cu", "1a", 0, 0, 0], ["C", "2i", 0.0535, 0.2553, 0.4967], ["C", "2i", 0.1138, 0.6817, 0.5581], ["C", "2i", 0.1254, 0.7581, 0.7055], ["C", "2i", 0.1891, 0.0515, 0.2527], ["C", "2i", 0.2079, 0.1189, 0.401], ["C", "2i", 0.3128, 0.6991, 0.758], ["O", "2i", 0.1456, 0.3515, 0.8815], ["O", "2i", 0.2573, 0.0727, 0.8184], ["O", "2i", 0.4522, 0.2545, 0.6869], ["N", "2i", 0.0249, 0.1106, 0.2023], ["N", "2i", 0.2683, 0.7384, 0.9502], ["N", "2i", 0.2759, 0.612, 0.0508], ["N", "2i", 0.2804, 0.5078, 0.1577], ["N", "2i", 0.2841, 0.2313, 0.7969], ["H", "2i", 0.0621, 0.3143, 0.6124], ["H", "2i", 0.2371, 0.5755, 0.4867], ["H", "2i", 0.3063, 0.9464, 0.1719], ["H", "2i", 0.3404, 0.0627, 0.4392], ["H", "2i", 0.374, 0.5602, 0.7296], ["H", "2i", 0.4298, 0.7709, 0.6769]], "relaxed_in": "r²SCAN+rVV10", "starting_structure": "a measured one from the Crystallography Open Database"}, "values": {"electron_mass_mₑ": "over 50", "electron_masses_by_direction_mₑ": {"at 2° from c": 24, "at 7° from the normal to the bc plane": "over 50", "at 5° from the normal to the ac plane": "over 50"}, "electron_density_of_states_mass_mₑ": 13, "effective_density_of_conduction_states_at_300_K_per_cm3": 1.1e+21, "conduction_bottom_at": "zone-boundary point k = (0.5, 0, 0.5)", "distance_to_the_next_conduction_band_of_its_spin_eV": 1.6, "distance_to_the_conduction_bottom_of_the_other_spin_eV": 1.61, "hole_mass_mₑ": 19, "hole_masses_by_direction_mₑ": {"at 3° from [1−10]": 9.1, "at 20° from the normal to the ab plane": 34, "at 8° from [111]": "over 50"}, "hole_density_of_states_mass_mₑ": 14, "effective_density_of_valence_states_at_300_K_per_cm3": 1.3e+21, "valence_top_at": "Γ", "distance_to_the_next_valence_band_of_its_spin_eV": 0.39, "distance_to_the_valence_top_of_the_other_spin_eV": 0.0}, "ground_state": {"method": "r²SCAN+rVV10", "program": "dft", "energy_above_hull_meV_per_atom": 492, "magnetic_order": "ferromagnetic", "kind_of_order_is_decided_in_this_method": false}, "notes_on_the_results": {"notes": ["Electrons, whose edge lies at the zone-boundary point k = (0.5, 0, 0.5): 24.2 mₑ at 2° from c, 97 at 7° from the normal to the bc plane and 520 at 5° from the normal to the ac plane, with a harmonic mean of 56. Their density-of-states mass, that of one band with both spins which would hold as many carriers as all their valleys do, is 12.5 mₑ. At the edge's own wavevector, the next band of its spin lies 1.76 eV higher. Among the states within 0.1 eV of the edge, that vertical distance falls to about 1.60 eV. The other spin's edge lies about 1.61 eV higher.", "Holes, whose edge lies at Γ: 9.14 mₑ at 3° from [1−10], 34.4 at 20° from the normal to the ab plane and 58 at 8° from [111], with a harmonic mean of 19.2. Their density-of-states mass, that of one band with both spins which would hold as many carriers as all their valleys do, is 14.1 mₑ. At the edge's own wavevector, the next band of its spin lies 0.48 eV lower. Among the states within 0.1 eV of the edge, that vertical distance falls to about 0.39 eV. The other spin's edge lies at about the same level.", "HSE06 puts the valence top at zone-boundary point k = (0.5, 0.5, 0), so the holes' masses may differ from these.", "The gap of these bands, 1.67 eV, is well under HSE06's, 3.86, but HSE06 can overstate the gaps of such compounds, so either may be the nearer.", "The remaining notes are on the crystal's structure and ground state.", "Its volume ends 5% smaller than in the measured structure from which it began. The calculation leaves out thermal and zero-point expansion.", "The magnetic order is undecided, since the lowest states are too close to rank with confidence. The spins lie 7.1 Å or more apart and hardly couple, so they would be paramagnetic at all but the lowest temperatures."], "on_the_method": {"known_error": "We have no test on magnets or on crystals of molecules or on bands as narrow as its electrons' and holes', whose masses depend strongly on the functional, and whose real carriers often hop as small polarons."}}, "run_times": {"this_property": ["r²SCAN+rVV10 single point with band energies, 5 runs (41 atoms, 120 k-points, spin-polarised): from 30 s (bands at 1 k-point) to 96 s (bands at 320 k-points) on 16 vCPUs, summing to 5.3 min.", "BoltzTraP2, band interpolation and Boltzmann transport (41 atoms, 4 bands, 340 irreducible k-points): 3 s on 4 vCPUs (AMD EPYC).", "Together these used 86 vCPU-minutes."]}}